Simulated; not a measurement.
{"formula": "Li3NpS4", "space_group": "P2/c", "property": "magnetic ordering temperature, exchange couplings and magnons", "method": {"name": "r²SCAN fit to collinear orders' energies, with a classical Monte Carlo", "program": "The DFT code and UppASD 6.0.2", "known_error": "Our tests had too few crystals with such spins to give its error."}, "notes": ["The couplings are from the energies of collinear orders, with the relaxed crystal held. 17 runs were made, in cells of up to 32 atoms. The k-meshes have 30 to 60 points.", "The Curie–Weiss temperature is much rougher than an ordering temperature, and can have the wrong sign where couplings compete.", "With the same couplings, quantum spins S would have mean-field and Curie–Weiss temperatures (S + 1)/S times as large as these classical ones.", "The remaining notes are on the crystal's structure and ground state.", "A partly filled 5f shell has several states in r²SCAN, and a calculation can end in one that is up to 0.1 eV per atom above the lowest, with another gap and another ranking of the magnetic orders.", "The ground state's moments on neptunium are the spins alone, without the orbital moments that spin–orbit coupling brings. The real moments on neptunium, and their order, may be quite different, or they may vanish.", "r²SCAN puts the filled 5f levels of neptunium too high and the empty ones too low, so the real gap may be much wider than r²SCAN's.", "With spin–orbit coupling a gap in r²SCAN is usually too narrow, so it needn't be nearer the real one than the gap without.", "r²SCAN can choose the wrong magnetic order, or give one to a crystal that really has none."], "caution": "Some of these results are doubtful; see the notes after them.", "values": {"neel_temperature_K": null}, "structure": {"cell": {"a": 6.459, "b": 7.55, "c": 6.606, "beta": 110.25}, "sites": [["Li", "2e", 0, 0.1047, 0.25], ["Li", "2e", 0, 0.641, 0.25], ["Li", "2f", 0.5, 0.8827, 0.25], ["Np", "2f", 0.5, 0.3581, 0.25], ["S", "4g", 0.2469, 0.1273, 0.0119], ["S", "4g", 0.2624, 0.3862, 0.5005]], "relaxed_in": "r²SCAN", "starting_structure": "a calculated one from the Alexandria database"}, "ground_state": {"method": "r²SCAN", "program": "dft", "energy_above_hull_meV_per_atom": 42, "magnetic_order": "antiferromagnetic"}, "notes_on_the_results": {"notes": ["Because of the f moments of Np, none of the figures below is given as a value.", "They are fitted to E = −Σ J e·e over pairs of unit vectors, so a positive J favours parallel spins. There are 7 couplings, out to 7.6 Å, which take in those of longer bonds. Of the couplings, 5 are too small to tell from none, and taken as none. The fit misses the energies by 1.3 meV per spin, where those energies span 110 meV per spin. So large a misfit could hide weak couplings that matter, so the results are rough. The spins are Np 2.0 μB, by the orders' net moments. Spin–orbit coupling is left out, and the functional describes the f moments of Np badly, so what follows may be far from the truth.", "The chief couplings in meV, each with the first atom's number of such neighbours: Np–Np +53.6 (2 at 3.94 Å), +15.2 (2 at 6.61 Å).", "All of one atom's couplings add up to: Np +137 meV.", "In the model this order is stable against every small turn, so no spiral, canting or other order lies lower.", "In a classical Monte Carlo (UppASD) it orders at 17 K, against 532 K in mean field. Its couplings of over a twentieth of the strongest join the spins only into chains. The Monte Carlo's figure then rests on what little holds the order together, and on the shape of the sample that was simulated, so it isn't given as a value. Whether and where the real crystal orders would also depend on quantum fluctuations and on the anisotropy, which is left out. The Curie–Weiss temperature is +532 K for these classical spins.", "Magnons, by UppASD's linear spin-wave theory without anisotropy: their band is 215 meV wide, and a softer mode lies below the long waves, so no speed is given for them."]}, "run_times": {"this_property": ["r²SCAN single point, 17 runs (spin-polarised): from 13 s (16 atoms, 60 k-points) to 8.2 min (32 atoms, 36 k-points) on 16 vCPUs, summing to 29 min.", "UppASD, classical Heisenberg Monte Carlo temperature scan with the model's ground state and spin waves (4 spins and 8 couplings per cell, supercells of some thousands of spins): 12 s on 16 vCPUs (Intel Xeon).", "Together these used 7.8 vCPU-hours."]}}